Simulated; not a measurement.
{"material": "Gd₅Si₃ on 6H-SiC(0001)", "family": "contacts to silicon carbide", "design": {"semiconductor": "6H-SiC", "face": "(0001)", "contact": "Gd5Si3"}, "name": "Gd₅Si₃ on 6H-SiC(0001)", "semiconductor": "6H-SiC", "semiconductor_face": "(0001)", "contact": "Gd5Si3", "contact_structure": "relaxed from COD 1533596", "contact_space_group": "P6_3/mcm", "spin": "none, so any magnetic order is left out", "terminating_element": null, "segregated_element": null, "method": "Periodic cells of alternating semiconductor and contact, each with two interfaces and its own orientation of the contact, which takes the strain. The learned potential PET-MAD chose each cell's endings and arrangement. Our DFT code then relaxed all but the semiconductor's middle in r²SCAN (PAW, 480 eV). A barrier joins r²SCAN's Fermi level to the bulk's HSE06 band edges through the electrostatic potential in that middle, with spin–orbit coupling in the valence edge. It is the named face's, and the interface energy is the mean of that face's and the opposite one's. The interface energy is against the bulk semiconductor and the strained contact, whose strain energy is the learned potential's, at the chemical potentials given, which are in the middle of any range that is left free, and against the pure element for any added atoms. That with no reservoir has each cell at the potentials that favour it least, of those that the two crystals allow. A relaxation has settled once its forces are under 0.12 eV/Å and the next step promises under 0.03 eV, or once they are under 0.35 eV/Å and two steps have gained under 0.03 eV.", "check_against_measurements": {"summary": "This method failed its comparison with measurements on such contacts. Against 8 published barriers of cleanly laid or reacted contacts on bare 6H-SiC, it was 0.39 eV off (root mean square), and 0.18 eV too high on average. Seven more, on oxygen-covered 3C-SiC, were 0.71 eV too low. Over all 15, the difference between two contacts was 0.51 eV off, which is worse than the 0.41 eV of predicting none, and had the right sign in only 12 of 23 pairs that differ by 0.2 eV or more. Most compounds, and interface energies, are unchecked. The calculated gaps are 0.11 to 0.14 eV under the measured ones in Hara's thesis (Kyoto University). So these values are this method's, and aren't known to be a real contact's.", "properties": {}}, "known_limit": "Where our DFT code holds a lanthanide's 4f shell in the core, it uses pslibrary's PAW files with an added f projector. That projector was set by agreement with VASP, so a repeat in VASP isn't wholly independent.", "notes": ["with one cell, the barrier is that of the arrangement found, and another search could give a different one", "on this polar face the barrier is rough, as the potential's slope in the semiconductor's middle is followed in a straight line to the face", "the 4f electrons of Gd are held in the core, as for a trivalent atom", "every interface is clean and at 0 K; the search lets the outer 3 to 4 Å of each crystal mix, which for a reactive metal can take up most or all of the contact, as that may be only 11 Å thick", "the search is short and can miss the lowest arrangement, and the barriers have no image lowering or band bending", "the k-mesh is shifted to leave out the zone's centre, so states at a band's very edge aren't sampled; a negative barrier means that the Fermi level lies in the band, and its size is rough", "VASP supplied the band edges' small steps from the k-mesh to the true extrema, and the spin–orbit shift", "the learned potential was given Y in place of Gd", "the search could add or remove outer atoms, so the element that meets the contact needn't be the one that usually ends this face"], "electron_barrier_eV": 0.83, "hole_barrier_eV": 2.08, "hse06_band_gap_eV": 2.91, "interface_energy_J_per_m2": 1.55, "interface_energy_with_no_reservoir_J_per_m2": 1.59, "values_are": "means over the cells", "cells_without_a_result": 0, "barrier_standard_error_eV": 0.27, "barrier_standard_error_is": "from the 0.27 eV by which such a contact's cells usually scatter", "chemical_potentials_against_the_elements_eV": {"Si": -0.36, "C": -0.36, "Gd": -1.0}, "cells": [{"contact_face": "(0001)", "contact_strains_percent": [-4.6, -4.6], "area_angstrom2": 57.4, "formula": "C63Gd25Si79", "electron_barrier_eV": 0.83, "hole_barrier_eV": 2.08, "interface_energy_J_per_m2": 1.55, "rough_electron_barrier_at_the_opposite_face_eV": 2.15, "k_mesh": [4, 4, 1], "largest_force_eV_per_angstrom": 0.154, "relaxation_settled": true, "thickest_mixed_layer_angstrom": 0.1, "contact_atoms": 40, "contact_atoms_over_3.6_angstrom_from_the_semiconductors": 28, "structure_from_the_learned_potential": {"lattice_angstrom": [[-1.538, 7.993, 0.0], [-6.153, -5.329, 0.0], [3.015, 0.479, 39.878]], "species": ["Gd", "Si", "Si", "Gd", "Si", "Gd", "Gd", "Si", "Gd", "C", "C", "C", "C", "C", "C", "C", "Si", "Si", "Si", "Si", "Si", "Si", "Si", "C", "C", "C", "C", "C", "C", "C", "Si", "Si", "Si", "Si", "Si", "Si", "Si", "C", "C", "C", "C", "C", "C", "C", "Si", "Si", "Si", "Si", "Si", "Si", "Si", "C", "C", "C", "C", "C", "C", "C", "Si", "Si", "Si", "Si", "Si", "Si", "Si", "C", "C", "C", "C", "C", "C", "C", "Si", "Si", "Si", "Si", "Si", "Si", "Si", "C", "C", "C", "C", "C", "C", "C", "Si", "Si", "Si", "Si", "Si", "Si", "Si", "C", "C", "C", "C", "C", "C", "C", "Si", "Si", "Si", "Si", "Si", "Si", "Si", "C", "C", "C", "C", "C", "C", "C", "Si", "Si", "Si", "Si", "Si", "Si", "Si", "C", "C", "C", "C", "C", "C", "C", "Si", "Si", "Si", "Si", "Si", "Si", "Si", "Si", "Si", "Si", "Gd", "Gd", "Gd", "Gd", "Gd", "Gd", "Si", "Gd", "Si", "Gd", "Si", "Gd", "Gd", "Gd", "Si", "Si", "Gd", "Gd", "Si", "Gd", "Gd", "Gd", "Si", "Gd", "Si", "Gd", "Si", "Gd", "Gd"], "cartesian_positions_angstrom": [[-1.509, 2.49, -14.682], [-3.547, 4.42, -14.402], [-5.424, -0.865, -14.405], [-2.611, -0.72, -14.272], [-6.006, -5.149, -13.673], [-4.559, 2.333, -12.293], [-1.593, 4.82, -12.282], [-1.529, 1.295, -12.242], [-4.801, -2.627, -12.134], [-3.128, -1.781, -10.47], [-6.12, 3.55, -10.454], [-1.531, 0.876, -10.398], [-3.053, 3.55, -10.408], [-4.619, 0.94, -10.378], [-6.171, -1.754, -10.38], [-1.546, 6.153, -10.339], [-1.566, -0.947, -9.885], [-4.585, 4.454, -9.806], [-4.614, -0.822, -9.805], [-6.194, 1.768, -9.8], [-6.145, -3.568, -9.768], [-3.07, 1.786, -9.755], [-1.537, 4.402, -9.642], [-1.552, -0.888, -7.915], [-4.614, 4.445, -7.882], [-4.617, -0.883, -7.878], [-6.148, -3.558, -7.873], [-6.156, 1.782, -7.874], [-3.07, 1.778, -7.858], [-1.541, 4.428, -7.79], [-4.61, -2.66, -7.259], [-1.55, 7.98, -7.261], [-3.075, -0.007, -7.257], [-4.618, 2.67, -7.254], [-3.091, 5.344, -7.242], [-6.142, 0.01, -7.234], [-1.535, 2.647, -7.217], [-4.618, -2.665, -5.352], [-6.15, 0.003, -5.338], [-3.078, -0.002, -5.349], [-4.615, 2.667, -5.348], [-0.005, -0.004, -5.352], [-1.537, 2.657, -5.329], [-3.081, 5.334, -5.341], [-6.151, -3.558, -4.724], [-1.539, 4.442, -4.726], [-4.614, -0.889, -4.726], [-6.154, 1.779, -4.727], [-1.541, -0.886, -4.724], [-3.08, 1.773, -4.724], [-4.618, 4.442, -4.727], [-6.153, -3.553, -2.831], [-1.538, 4.441, -2.831], [-4.615, -0.888, -2.831], [-6.153, 1.776, -2.831], [-1.538, -0.888, -2.831], [-3.077, 1.776, -2.831], [-4.615, 4.441, -2.831], [-1.538, 0.888, -2.204], [-3.077, 3.553, -2.204], [-6.153, -1.776, -2.204], [-1.538, 6.217, -2.204], [-3.077, -1.776, -2.204], [-4.615, 0.888, -2.204], [-6.153, 3.553, -2.204], [-1.538, 0.888, -0.317], [-3.077, 3.553, -0.317], [-6.153, -1.776, -0.317], [-1.538, 6.217, -0.317], [-3.077, -1.776, -0.317], [-4.615, 0.888, -0.317], [-6.153, 3.553, -0.317], [-4.615, -2.664, 0.314], [-6.153, 0.0, 0.314], [-3.077, 0.0, 0.314], [-4.615, 2.664, 0.314], [0.0, 0.0, 0.314], [-1.538, 2.664, 0.314], [-3.077, 5.329, 0.314], [-4.615, -2.664, 2.206], [-6.153, 0.0, 2.206], [-3.077, 0.0, 2.206], [-4.615, 2.664, 2.206], [0.0, 0.0, 2.206], [-1.538, 2.664, 2.206], [-3.077, 5.329, 2.206], [-1.538, 0.888, 2.831], [-3.077, 3.553, 2.831], [-6.153, -1.776, 2.831], [-1.538, 6.217, 2.831], [-3.077, -1.776, 2.831], [-4.615, 0.888, 2.831], [-6.153, 3.553, 2.831], [-1.531, 0.886, 4.729], [-3.082, 3.556, 4.721], [-6.158, -1.781, 4.728], [-1.537, 6.211, 4.721], [-3.071, -1.773, 4.721], [-4.614, 0.888, 4.721], [-6.155, 3.56, 4.729], [-6.153, -3.553, 5.37], [-1.547, 4.434, 5.349], [-4.615, -0.894, 5.332], [-6.158, 1.779, 5.332], [-1.528, -0.892, 5.349], [-3.072, 1.78, 5.332], [-4.617, 4.451, 5.349], [-6.162, 1.781, 7.217], [-3.07, 1.786, 7.216], [-4.612, -0.896, 7.215], [-4.618, 4.458, 7.253], [-1.552, 4.431, 7.252], [-1.523, -0.892, 7.252], [-6.153, -3.55, 7.299], [-4.618, 2.665, 7.814], [-6.152, -0.001, 7.808], [-3.076, 0.006, 7.809], [-3.078, 5.33, 7.896], [-7.683, 2.657, 7.903], [-4.61, -2.65, 7.904], [-1.552, 2.663, 7.904], [-4.625, 2.651, 9.675], [-6.139, -0.002, 9.664], [-3.083, 0.019, 9.666], [-3.079, 5.329, 9.833], [-1.538, 7.976, 9.86], [-4.599, -2.653, 9.86], [-1.56, 2.672, 9.865], [-6.101, 1.725, 10.362], [-4.601, -0.815, 10.354], [-3.147, 1.751, 10.37], [-4.601, 4.369, 10.426], [-1.488, 4.49, 10.414], [-1.607, -0.866, 10.411], [-6.152, -3.549, 10.475], [-4.585, 3.456, 12.714], [-6.826, -0.36, 12.671], [-2.416, -0.364, 12.656], [-1.811, 2.466, 12.776], [-4.652, -2.299, 12.748], [-7.356, 2.544, 12.753], [-4.616, 0.872, 13.957], [-3.057, 5.389, 14.177], [-5.825, 3.828, 15.737], [-3.068, 2.827, 15.674], [-6.525, -1.603, 15.844], [-7.042, 1.278, 15.831], [-1.476, 0.489, 15.863], [-3.712, -1.392, 15.848], [-4.568, 0.993, 17.414], [-3.078, 5.226, 17.451], [-4.63, -2.267, 18.973], [-6.737, -0.357, 19.025], [-2.421, -0.348, 18.961], [-7.274, 2.528, 18.994], [-1.815, 2.413, 19.229], [-4.574, 3.38, 19.244], [-4.609, 0.737, 20.763], [-2.978, 5.514, 20.773], [-5.82, 3.8, 22.092], [-3.054, 2.851, 22.099], [-6.5, -1.589, 22.385], [-7.028, 1.265, 22.559], [-1.457, 0.502, 22.569], [-3.643, -1.439, 22.498], [-4.431, 1.179, 24.19], [-3.034, 4.966, 24.184]]}, "structure_relaxed_in_r2scan": {"lattice_angstrom": [[-1.538, 7.993, 0.0], [-6.153, -5.329, 0.0], [2.952, 0.583, 40.236]], "species": ["Gd", "Si", "Si", "Gd", "Si", "Gd", "Gd", "Si", "Gd", "C", "C", "C", "C", "C", "C", "C", "Si", "Si", "Si", "Si", "Si", "Si", "Si", "C", "C", "C", "C", "C", "C", "C", "Si", "Si", "Si", "Si", "Si", "Si", "Si", "C", "C", "C", "C", "C", "C", "C", "Si", "Si", "Si", "Si", "Si", "Si", "Si", "C", "C", "C", "C", "C", "C", "C", "Si", "Si", "Si", "Si", "Si", "Si", "Si", "C", "C", "C", "C", "C", "C", "C", "Si", "Si", "Si", "Si", "Si", "Si", "Si", "C", "C", "C", "C", "C", "C", "C", "Si", "Si", "Si", "Si", "Si", "Si", "Si", "C", "C", "C", "C", "C", "C", "C", "Si", "Si", "Si", "Si", "Si", "Si", "Si", "C", "C", "C", "C", "C", "C", "C", "Si", "Si", "Si", "Si", "Si", "Si", "Si", "C", "C", "C", "C", "C", "C", "C", "Si", "Si", "Si", "Si", "Si", "Si", "Si", "Si", "Si", "Si", "Gd", "Gd", "Gd", "Gd", "Gd", "Gd", "Si", "Gd", "Si", "Gd", "Si", "Gd", "Gd", "Gd", "Si", "Si", "Gd", "Gd", "Si", "Gd", "Gd", "Gd", "Si", "Gd", "Si", "Gd", "Si", "Gd", "Gd"], "cartesian_positions_angstrom": [[-1.621, 2.329, -14.682], [-3.506, 4.42, -14.445], [-5.519, -1.146, -14.737], [-2.645, -0.81, -14.197], [-6.002, -5.237, -13.62], [-4.543, 2.451, -12.199], [-1.568, 4.824, -12.301], [-1.556, 1.221, -12.222], [-4.815, -2.665, -12.126], [-3.114, -1.774, -10.475], [-6.13, 3.557, -10.438], [-1.527, 0.88, -10.379], [-3.056, 3.556, -10.424], [-4.614, 0.925, -10.389], [-6.177, -1.745, -10.396], [-1.544, 6.165, -10.329], [-1.558, -0.941, -9.857], [-4.581, 4.468, -9.79], [-4.611, -0.828, -9.806], [-6.194, 1.759, -9.786], [-6.155, -3.557, -9.751], [-3.068, 1.782, -9.746], [-1.544, 4.414, -9.644], [-1.55, -0.885, -7.905], [-4.612, 4.448, -7.877], [-4.615, -0.882, -7.883], [-6.149, -3.552, -7.867], [-6.153, 1.786, -7.872], [-3.07, 1.781, -7.857], [-1.541, 4.429, -7.799], [-4.609, -2.656, -7.254], [-1.547, 7.984, -7.258], [-3.075, -0.005, -7.254], [-4.618, 2.671, -7.25], [-3.086, 5.346, -7.238], [-6.142, 0.01, -7.238], [-1.536, 2.653, -7.215], [-4.615, -2.663, -5.349], [-6.149, 0.003, -5.34], [-3.077, 0.001, -5.347], [-4.614, 2.668, -5.346], [-0.003, -0.001, -5.35], [-1.536, 2.66, -5.328], [-3.08, 5.334, -5.34], [-6.15, -3.556, -4.723], [-1.538, 4.444, -4.724], [-4.613, -0.887, -4.725], [-6.153, 1.78, -4.726], [-1.54, -0.885, -4.724], [-3.079, 1.775, -4.723], [-4.616, 4.443, -4.725], [-6.153, -3.553, -2.831], [-1.538, 4.441, -2.831], [-4.615, -0.888, -2.831], [-6.153, 1.776, -2.831], [-1.538, -0.888, -2.831], [-3.077, 1.776, -2.831], [-4.615, 4.441, -2.831], [-1.538, 0.888, -2.204], [-3.077, 3.553, -2.204], [-6.153, -1.776, -2.204], [-1.538, 6.217, -2.204], [-3.077, -1.776, -2.204], [-4.615, 0.888, -2.204], [-6.153, 3.553, -2.204], [-1.538, 0.888, -0.317], [-3.077, 3.553, -0.317], [-6.153, -1.776, -0.317], [-1.538, 6.217, -0.317], [-3.077, -1.776, -0.317], [-4.615, 0.888, -0.317], [-6.153, 3.553, -0.317], [-4.615, -2.664, 0.314], [-6.153, 0.0, 0.314], [-3.077, 0.0, 0.314], [-4.615, 2.664, 0.314], [0.0, 0.0, 0.314], [-1.538, 2.664, 0.314], [-3.077, 5.329, 0.314], [-4.615, -2.664, 2.206], [-6.153, 0.0, 2.206], [-3.077, 0.0, 2.206], [-4.615, 2.664, 2.206], [0.0, 0.0, 2.206], [-1.538, 2.664, 2.206], [-3.077, 5.329, 2.206], [-1.538, 0.888, 2.831], [-3.077, 3.553, 2.831], [-6.153, -1.776, 2.831], [-1.538, 6.217, 2.831], [-3.077, -1.776, 2.831], [-4.615, 0.888, 2.831], [-6.153, 3.553, 2.831], [-1.533, 0.882, 4.73], [-3.082, 3.551, 4.721], [-6.16, -1.786, 4.725], [-1.536, 6.206, 4.722], [-3.073, -1.781, 4.722], [-4.615, 0.883, 4.723], [-6.156, 3.554, 4.73], [-6.154, -3.556, 5.364], [-1.546, 4.429, 5.348], [-4.618, -0.902, 5.33], [-6.156, 1.775, 5.337], [-1.53, -0.9, 5.345], [-3.073, 1.777, 5.333], [-4.617, 4.441, 5.352], [-6.159, 1.772, 7.22], [-3.072, 1.778, 7.216], [-4.618, -0.911, 7.209], [-4.617, 4.436, 7.258], [-1.548, 4.422, 7.251], [-1.527, -0.907, 7.242], [-6.154, -3.558, 7.286], [-4.618, 2.646, 7.845], [-6.15, -0.01, 7.82], [-3.081, -0.006, 7.791], [-3.077, 5.312, 7.897], [-7.687, 2.649, 7.885], [-4.607, -2.67, 7.904], [-1.549, 2.654, 7.902], [-4.622, 2.618, 9.724], [-6.138, -0.016, 9.679], [-3.086, 0.001, 9.637], [-3.076, 5.302, 9.832], [-1.546, 7.965, 9.813], [-4.589, -2.681, 9.851], [-1.555, 2.661, 9.864], [-6.126, 1.711, 10.393], [-4.598, -0.831, 10.335], [-3.125, 1.71, 10.386], [-4.59, 4.336, 10.465], [-1.479, 4.483, 10.434], [-1.604, -0.886, 10.36], [-6.156, -3.575, 10.466], [-4.519, 3.517, 12.837], [-6.926, -0.275, 12.729], [-2.491, -0.331, 12.498], [-1.815, 2.499, 12.851], [-4.672, -2.28, 12.701], [-7.334, 2.556, 12.807], [-4.588, 0.823, 14.121], [-3.13, 5.638, 14.362], [-5.804, 3.912, 15.738], [-3.082, 2.894, 15.668], [-6.537, -1.489, 15.986], [-7.045, 1.35, 16.007], [-1.45, 0.618, 16.216], [-3.673, -1.276, 16.221], [-4.592, 1.226, 17.65], [-3.042, 5.099, 17.665], [-4.6, -2.295, 19.023], [-6.713, -0.326, 19.297], [-2.451, -0.339, 19.002], [-7.217, 2.514, 19.275], [-1.741, 2.401, 19.534], [-4.454, 3.374, 19.764], [-4.525, 0.603, 21.061], [-3.071, 5.738, 21.052], [-5.832, 3.927, 22.385], [-3.1, 2.95, 22.195], [-6.466, -1.455, 22.604], [-7.021, 1.339, 22.816], [-1.397, 0.681, 22.962], [-3.496, -1.284, 23.196], [-4.512, 1.304, 24.522], [-3.018, 4.857, 24.485]]}}], "run_times": ["structure search with the learned potential PET-MAD (167 atoms): 752 s on 16 vCPUs (AMD EPYC).", "r²SCAN relaxation in our DFT code (167 atoms): 695 s on 16 vCPUs (AMD EPYC).", "r²SCAN single point in our DFT code (167 atoms): 451 s on 16 vCPUs (AMD EPYC)."]}